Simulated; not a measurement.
{"formula": "AgPtF6", "space_group": "P-1", "property": "magnetic ground state among collinear orders", "method": {"name": "r²SCAN", "program": "dft", "known_error": "On insulators without a U in our tests, it told rightly whether a magnet has a net moment or is an antiferromagnet in 124 of 135, missed measured ordered moments by 0.4 μB on average, and gave an order to 9 of 22 that really have none."}, "notes": ["The moments are spins alone, and a site's is that within a sphere whose radius is about 0.4 of its atom's shortest bond.", "A label such as Ag1 counts that element's sites, in the structure's order.", "The values with spin–orbit coupling rest on a further run, with no atom moved and the spins started along c. All the others leave it out.", "The ground state's two gaps alone don't show whether spin–orbit coupling has inverted the bands."], "caution": "Some of these results are doubtful; see the notes after them.", "values": {"magnetic_order": "ferromagnetic", "kind_of_order_is_decided_in_this_method": true, "net_moment_μB_per_formula_unit": 1.0, "magnetisation_T": 0.11, "site_moments_μB": {"Ag1": 0.49, "Ag2": 0.49, "Pt": 0.1, "F1": 0.07, "F2": 0.09, "F4": 0.09, "F6": 0.07}, "with_spin_orbit": {"sizes_of_spin_moments_μB": {"Ag": 0.47}, "net_spin_moment_μB_per_formula_unit": 0.95}, "without_it_on_the_same_k_points": {"sizes_of_spin_moments_μB": {"Ag": 0.49}, "net_spin_moment_μB_per_formula_unit": 1.0}, "list_of_orders": [{"order": "parallel spins", "energy_meV_per_magnetic_atom": 0}, {"order": "spins opposed in none of the Ag1–Ag1 pairs at 5.01 Å, all at 5.06 Å and all of the Ag1–Ag2 pairs at 5.68 Å", "energy_meV_per_magnetic_atom": 2.4}, {"order": "spins opposed in all of the Ag1–Ag1 pairs at 5.01 Å, none at 5.06 Å and none of the Ag1–Ag2 pairs at 5.68 Å", "energy_meV_per_magnetic_atom": 3.1}]}, "structure": {"cell": {"a": 5.01, "b": 5.062, "c": 10.192, "alpha": 77.09, "beta": 77.51, "gamma": 60.75}, "sites": [["Ag", "1a", 0, 0, 0], ["Ag", "1h", 0.5, 0.5, 0.5], ["Pt", "2i", 0.2017, 0.2872, 0.2497], ["F", "2i", 0.0791, 0.6649, 0.8676], ["F", "2i", 0.1353, 0.4329, 0.634], ["F", "2i", 0.1519, 0.9534, 0.3623], ["F", "2i", 0.2661, 0.6234, 0.1366], ["F", "2i", 0.4665, 0.9829, 0.8657], ["F", "2i", 0.4905, 0.228, 0.3666]], "relaxed_in": "r²SCAN", "starting_structure": "a calculated one from the Materials Cloud three-dimensional crystals database, as copied in the data set Massive Atomic Diversity"}, "ground_state": {"method": "r²SCAN", "program": "dft", "energy_above_hull_meV_per_atom": 0}, "notes_on_the_results": {"notes": ["By their coarse meshes of k-points, the list's energies can be several meV off.", "This is the lowest state found from 13 collinear starts. The list's distances and energies, per Ag, are from rougher runs with fewer k-points, on the structure relaxed from parallel spins. With the full k-points, and relaxed only where that promised a gain, the best other state lies 2.4 meV per Ag higher. The list leaves out further states, from +3.3 up.", "Without a U, the gap in r²SCAN of a compound with moments on an open d shell can be several times too narrow."]}}